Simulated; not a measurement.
{"conductor": "RuAl (CsCl type)", "boundary": "Σ7 (321)[-111] symmetric tilt boundary", "disorientation_deg": 38.2, "guest": "S in place of Al", "series": ["The resistance that guests add to the Σ7 (321)[-111] symmetric tilt boundary of RuAl (CsCl type)", "The resistance that S adds to conductors' grain boundaries"], "method": "Landauer transmission at zero bias between two semi-infinite perfect crystals, from plane-wave PAW DFT in our DFT code, in r²SCAN, PBEsol and LAK (the meta-GGA of Lebeda, Aschebrock and Kümmel), all on one structure. The junction's potential comes from a slab of 122 atoms, with about 15 Å or more of each crystal, k-points that span 38 Å or more, a Gaussian smearing of 0.1 eV and no search for lower electronic states. Each crystal's potential comes from a bulk run of its own. The plane waves fade out smoothly around 450 eV in r²SCAN, 360 eV in PBEsol and 570 eV in LAK. The conductance per area, G, is averaged over the electrons' energies at 300 K, with the atoms at rest, and is summed over 526 inequivalent k-points in r²SCAN, which the program refined. With G₁ and G₂ the perfect crystals' ballistic conductances, the specific resistance is 1/G − (1/G₁ + 1/G₂)/2, a formula that takes the arriving electrons' directions to be randomised. 1 fΩ m² is 10⁻¹⁵ Ω m². Those sizes and methods are of the cell with 3.0 guests per nm². The clean boundary has the same cutoffs, in its own repeat.", "structure_found_by": "The clean boundary is flat, ordered and at 0 K. 764 trials on interatomic potentials, ranked by the learned potential PET-MAD, proposed its forms, at the crystal's own composition. r²SCAN relaxed the best in a periodic bicrystal, whose boundaries are about 12 Å apart, and this is the lowest that ended soundly, or the simplest that ties with it. It was then set between two perfect crystals at r²SCAN's lattice, which were held at the offset of that bicrystal's grains, and r²SCAN relaxed the 19 Å between them again, in a slab with about 7 Å or more of each. At 1.0 guests per nm², a learned potential proposed the guest's sites, r²SCAN relaxed 7 of them, and the lowest sound one was taken. Each denser cell starts from that site in a smaller repeat, with no new search, so it needn't be the lowest form at its coverage, and whether it would form wasn't calculated. Every cell was relaxed as a bicrystal with guests at one of its two boundaries, whose grains could part and slide, and then between perfect crystals as the clean one was. The guests are an ordered array, and not a random one. The dilute guest had no moment over 0.1 μB, so no cell has spin.", "tests": "On 15 ordered grain boundaries in 11 conductors, 25 Å of each crystal in the slab changed the resistance by at most 0.5%. Relaxing a region about 10 Å thicker around each of those boundaries changed its resistance by at most 2%. As a second code, SIESTA with TBtrans repeated 200 of our smaller ordered boundaries in PBEsol, on the same structures and by the same formula. Of those, 95 had a guest, and 183 were drawn at random. It gave no result on 2 more. Our DFT code's whole resistance differed from SIESTA's by a median 1.3%, and by at most 20%. In seven null tests, in which the guest was the host's own atom in a shaken supercell, the resistance came within 1.5% of the clean boundary's, and our margin for a real change is twice that. Without the refined run, what the guests add in the main method moved by a median 0.2% of the clean boundary's resistance, and by at most 3%, in 51 cells of 19 cases. A null test at copper's coherent twin was then 3.6% off, so without that run the margin is 7% at a boundary that reflects under a tenth.", "lab_check": "We found no usable measurement of what a known amount of an impurity adds to a boundary's resistance. On elemental metals' clean boundaries this method missed its lab check, as in earlier studies, since real polycrystals resisted up to several times as much.", "the_dilute_site": {"about": "In r²SCAN, PBEsol and RPBE, on r²SCAN's structures, scaled to each method's lattice, at a fixed length and at 0 K. A negative energy favours the boundary over the guest's lowest such site in the bulk. In 20 tests, twice the area moved such an energy by about 0.04 eV on average (3 to 6% of the mean size), and by 0.2 eV at most. The lab check above isn't of these energies.", "sort": "in place of Al", "distance_from_the_boundary's_plane_A": 0.08, "segregation_energy_eV": {"r²SCAN": -0.9, "PBEsol": -0.9, "RPBE": -0.92}}, "by_coverage": [{"guests_per_nm2": 1.0, "guests'_spacing_along_their_rows_and_between_those_A": [9.4, 10.6], "doubts": ["Some of these results are doubtful; see the notes after them."], "results": {"r²SCAN": {"specific_resistance_fOhm_m2": 1.03, "conductance_per_fOhm_m2": 0.5682, "perfect_crystal's_ballistic_conductance_per_fOhm_m2": 1.37, "percent_of_channels_reflected": 58.4, "program's_estimate_of_the_k_sum's_error_in_the_conductance_percent": 0.8}, "PBEsol": {"specific_resistance_fOhm_m2": 1.0, "conductance_per_fOhm_m2": 0.5773, "perfect_crystal's_ballistic_conductance_per_fOhm_m2": 1.37, "percent_of_channels_reflected": 57.8, "program's_estimate_of_the_k_sum's_error_in_the_conductance_percent": 0.8}, "LAK": {"specific_resistance_fOhm_m2": 1.06, "conductance_per_fOhm_m2": 0.5579, "perfect_crystal's_ballistic_conductance_per_fOhm_m2": 1.36, "percent_of_channels_reflected": 59.1, "program's_estimate_of_the_k_sum's_error_in_the_conductance_percent": 0.7}}, "clean_boundary's_specific_resistance_fOhm_m2": {"r²SCAN": 1.12, "PBEsol": 1.07, "LAK": 1.18}, "added_resistance_fOhm_m2": {"r²SCAN": -0.09, "PBEsol": -0.07, "LAK": -0.12}, "added_as_percent_of_the_clean": {"r²SCAN": -8, "PBEsol": -6, "LAK": -10}, "agreement": "All 3 methods with a value have it lower the resistance, by 6% to 10%.", "in_r²SCAN": {"guest's_neighbours_within_1.25_times_its_shortest_bonds_A": {"Ru": [2.24, 2.26, 2.27, 2.36, 2.37, 2.38], "Al": [2.74, 2.74]}, "widening_over_the_clean_boundary_A": -0.03, "grains'_slide_from_the_start_A": 0.18, "largest_change_in_a_distance_under_3.5_A_from_the_start_A": 0.24, "guest's_Bader_charge_e": -0.64}, "notes_on_the_results": {"doubts": ["In r²SCAN and PBEsol and LAK this cell or the clean one lacks the second, refined self-consistent run, so their difference is less sure."]}}, {"guests_per_nm2": 3.0, "guests'_spacing_along_their_rows_and_between_those_A": [5.2, 6.5], "doubts": ["Some of these results are doubtful; see the notes after them."], "results": {"r²SCAN": {"specific_resistance_fOhm_m2": 1.07, "conductance_per_fOhm_m2": 0.5562, "perfect_crystal's_ballistic_conductance_per_fOhm_m2": 1.37, "percent_of_channels_reflected": 59.4, "program's_estimate_of_the_k_sum's_error_in_the_conductance_percent": 0.7}, "PBEsol": {"specific_resistance_fOhm_m2": 1.04, "conductance_per_fOhm_m2": 0.5633, "perfect_crystal's_ballistic_conductance_per_fOhm_m2": 1.37, "percent_of_channels_reflected": 58.8, "program's_estimate_of_the_k_sum's_error_in_the_conductance_percent": 0.7}, "LAK": {"specific_resistance_fOhm_m2": 1.09, "conductance_per_fOhm_m2": 0.5499, "perfect_crystal's_ballistic_conductance_per_fOhm_m2": 1.36, "percent_of_channels_reflected": 59.7, "program's_estimate_of_the_k_sum's_error_in_the_conductance_percent": 0.7}}, "clean_boundary's_specific_resistance_fOhm_m2": {"r²SCAN": 1.12, "PBEsol": 1.07, "LAK": 1.18}, "added_resistance_fOhm_m2": {"r²SCAN": -0.05, "PBEsol": -0.02, "LAK": -0.09}, "added_as_percent_of_the_clean": {"r²SCAN": -5, "PBEsol": -2, "LAK": -8}, "agreement": "The change is within our margin of 3% in some of the methods.", "in_r²SCAN": {"guest's_neighbours_within_1.25_times_its_shortest_bonds_A": {"Ru": [2.21, 2.25, 2.25, 2.38, 2.38, 2.4], "Al": [2.78, 2.78]}, "widening_over_the_clean_boundary_A": -0.07, "grains'_slide_from_the_start_A": 0.2, "largest_change_in_a_distance_under_3.5_A_from_the_start_A": 0.18, "guest's_Bader_charge_e": -0.62}, "notes_on_the_results": {"doubts": ["In r²SCAN and PBEsol and LAK this cell or the clean one lacks the second, refined self-consistent run, so their difference is less sure."]}}], "the_boundary": {"about": "In r²SCAN, for the clean boundary in the periodic bicrystal. A bond joins unlike atoms within 3.23 Å. An atom is disturbed if its neighbours lie, as a root mean square, over a tenth of the shortest bond from their places in either grain.", "lattice_constants_A": [2.983, 2.983, 2.983], "energy_J_m2": 1.542, "excess_volume_A3_per_A2": 0.24, "repeat's_area_A2": 33.3, "the_boundary's_plane_is": "no mirror or glide plane", "disturbed_atoms_per_nm2": 36.0, "net_bonds_missing_per_nm2": 9.0, "shortest_distances_A": {"bicrystal": {"Al–Al": 2.7, "Al–Ru": 2.43, "Ru–Ru": 2.59}, "bulk": {"Al–Al": 2.98, "Al–Ru": 2.58, "Ru–Ru": 2.98}}}, "structure_at_3.0_guests_per_nm2": {"guest's_place_among_the_atoms_between_counted_from_0": 21, "repeat_in_the_plane_A": [[5.1668, 0.0, 0.0], [1.7223, 6.4441, 0.0]], "lower_crystal": {"fills_the_heights_below_A": 3.219, "vectors_A": [[-5.1668, 0.0, 0.0], [-1.7223, -6.4441, 0.0], [1.7223, 2.3015, 0.7972]], "atoms_A": [["Ru", 1.764, 6.369, 6.009], ["Al", 2.625, 6.829, 8.401]]}, "atoms_between_A": [["Al", 6.065, 5.91, 3.617], ["Ru", 3.485, 5.91, 3.613], ["Al", 0.912, 1.773, 4.43], ["Ru", 3.491, 1.768, 4.421], ["Al", 2.606, 4.059, 5.204], ["Ru", 5.196, 4.069, 5.206], ["Al", 4.338, 6.377, 6.001], ["Ru", 1.756, 6.373, 6.001], ["Ru", 1.765, 2.229, 6.838], ["Al", 4.368, 2.237, 6.832], ["Ru", 3.468, 4.517, 7.573], ["Al", 6.067, 4.53, 7.588], ["Ru", 3.494, 0.407, 8.378], ["Al", 0.886, 0.36, 8.393], ["Al", 2.693, 2.715, 9.244], ["Ru", 5.283, 2.708, 9.293], ["Al", 4.38, 4.98, 9.776], ["Ru", 1.812, 4.956, 10.16], ["Al", 4.287, 0.922, 10.697], ["Ru", 1.743, 0.877, 10.784], ["Ru", 5.09, 5.407, 12.078], ["S", 2.884, 5.412, 12.079], ["Ru", 3.314, 3.053, 12.079], ["Al", 5.91, 2.954, 12.077], ["Ru", 1.736, 0.876, 13.374], ["Al", 4.281, 0.921, 13.458], ["Ru", 1.81, 4.955, 13.999], ["Al", 4.378, 4.974, 14.38], ["Ru", 5.281, 2.703, 14.864], ["Al", 2.691, 2.714, 14.912], ["Al", 0.883, 0.354, 15.766], ["Ru", 3.493, 0.403, 15.777], ["Al", 6.067, 4.525, 16.566], ["Ru", 3.468, 4.511, 16.585], ["Ru", 1.765, 2.224, 17.319], ["Al", 4.367, 2.232, 17.325], ["Ru", 1.753, 6.367, 18.156], ["Al", 4.335, 6.373, 18.154], ["Al", 2.603, 4.053, 18.955], ["Ru", 5.192, 4.066, 18.948], ["Al", 0.909, 1.768, 19.725], ["Ru", 3.488, 1.764, 19.736], ["Al", 6.063, 5.905, 20.54], ["Ru", 3.48, 5.904, 20.541], ["Al", 4.343, 3.602, 21.335], ["Ru", 1.761, 3.6, 21.339]], "upper_crystal": {"fills_the_heights_above_A": 21.733, "vectors_A": [[5.1668, 0.0, 0.0], [1.7223, 6.4441, 0.0], [-1.7223, -2.3015, 0.7972]], "atoms_A": [["Ru", 3.486, 0.378, 15.754], ["Al", 2.625, -0.082, 18.146]]}}, "run_times": ["r²SCAN relaxation between two leads, in our DFT code (82 atoms): 14 s on one H200.", "r²SCAN relaxation of a bicrystal and its third vector, in our DFT code, 2 runs (180 atoms): 147 to 424 s each on 32 vCPUs (AMD EPYC, AMD EPYC 9755).", "r²SCAN relaxation between two leads, in our DFT code, 2 runs (82 to 246 atoms): 244 to 713 s each on 32 vCPUs (AMD EPYC 9755, Intel Xeon).", "r²SCAN transmission in our DFT code (366 atoms): 468 s on one H100.", "PBEsol transmission in our DFT code (366 atoms): 372 s on one H100.", "LAK transmission in our DFT code (366 atoms): 565 s on one H100.", "r²SCAN transmission in our DFT code, 2 runs (122 atoms): 1,250 to 1,322 s each on 32 vCPUs (AMD EPYC 9755, Intel Xeon).", "PBEsol transmission in our DFT code, 2 runs (122 atoms): 525 to 789 s each on 32 vCPUs (AMD EPYC).", "LAK transmission in our DFT code, 2 runs (122 atoms): 1,176 to 1,924 s each on 32 vCPUs (Intel Xeon).", "r²SCAN relaxation of a bicrystal and its third vector, in our DFT code, 2 runs (60 atoms): 43 to 143 s each on 16 vCPUs (AMD EPYC 9755, AMD EPYC 9R45)."]}